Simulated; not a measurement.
{"material": "amorphous Be₀.₈Al₀.₂O₁.₁ on Si", "family": "amorphous insulators on silicon, germanium and other cubic channels", "design": {"channel": "Si", "host": "Be", "guest": "Al", "share": 0.2, "nitrogen": 0}, "what": "one periodic stack of amorphous Be₀.₈Al₀.₂O₁.₁ and Si(001), with two interfaces", "formula": "Al16Be64O104Si88", "method": "A stack is periodic, with two abrupt interfaces on Si(001), and has no native oxide, interlayer, hydrogen or fixed charge. The insulator has just enough extra anions to take the electrons of the faces' cut bonds. The insulator was melted and quenched between the faces by the learned potential PET-MAD, with every mass set to 25 u, under restraints that keep the channel whole, its back bonds free of anions, the anions apart and the film unpolarised. Then r²SCAN relaxed it for up to about eight steps at one k-point, with the channel's inner planes held, and lined up the two sides by the potentials at their atoms. The insulator's edges are medians over 6 cells of the glass alone, which PET-MAD quenched and r²SCAN relaxed. They are from PBE0 with 1/ε∞ of exact exchange, in one snapshot of PET-MAD's zero-point and 300 K vibrations. The channel's edges are HSE06's at r²SCAN's lattice, with the valence edge raised as spin–orbit coupling raises r²SCAN's. The code is our DFT code, but for the channel's lattice and spin–orbit shift and the glass's ε∞, which are VASP's.", "check_against_measurements": {"summary": "This method failed its check, against internal photoemission from one group on 12 channels and photoemission from seven groups on silicon. Between channels, a change in the insulator's conduction edge over the channel's valence edge was 0.68 eV off (root mean square), where 0.5 was allowed and predicting no change gives 0.70. A change of insulator was 0.69 eV off for electrons, against 0.64, and 0.87 for holes, against 0.92. Without silica, both were about twice as far off as predicting no change. Against internal photoemission, the conduction edges of insulators other than silica lay 0.5 eV too low on silicon, on average, and 0.5 eV too high on germanium. Barriers for holes were 0.7 eV too high on average, and Al₂O₃'s and HfO₂'s on silicon 0.9 to 2.3 eV too high. Nine of the alloy channels weren't compared, SiGe among them. The channel's gap, which the barrier for electrons subtracts, is unchecked, as are the density, the permittivity and the bonds.", "properties": {}}, "caveats": ["The potential feels no long-range field, and it sets where the ions near the interface end up, and so the interface's dipole. Melting eight pairs again in r²SCAN moved their mean barriers by up to 0.7 eV, and the standard errors leave that out.", "A stack has a gap if r²SCAN gives it over 0.3 eV at its one k-point. The others are averaged in, and the mean is unsound if they are the majority.", "By our own rule, a cell is partly crystallised if its cations' strongest Bragg peak is over half a perfect crystal's. Glassy ones have 0.15 to 0.4 of it, and some lie between.", "The hybrid's gaps of these glasses can miss those of real films by about 2 eV either way. Silica's is 9.9 eV against a measured 8.9 (Afanas'ev and Stesmans, 2000)."], "this_stack": {"electron_barrier_ev": 3.471, "hole_barrier_ev": 3.413, "r2scan_gap_at_one_k_point_ev": 0.028}, "mean_of_all_stacks": {"electron_barrier_ev": 2.09, "hole_barrier_ev": 4.794, "percent_with_a_gap": 80.0}, "partly_crystallised": false, "strongest_bragg_peak_of_the_cations": 0.157, "mean_atom_of_the_channel_faces": {"bonds_to_insulator_anions": 1.875, "bonds_to_insulator_cations": 0.0, "bonds_along_the_face": 0.125, "share_with_under_four_bonds": 0.0}, "largest_force_left_ev_angstrom": 0.072, "quench_ps": 15.0, "structure_from_learned_potential": {"lattice_angstrom": [[10.88, 0.0, 0.0], [0.0, 10.88, 0.0], [0.0, 0.0, 31.634]], "sites_fractional": [["Si", 0.0353, 0.0224, 0.424], ["Si", 0.2287, 0.2504, 0.4302], ["Si", 0.991, 0.4842, 0.4314], ["Si", 0.2756, 0.7811, 0.4279], ["Si", 0.4863, 0.9858, 0.4352], ["Si", 0.7944, 0.2646, 0.4362], ["Si", 0.5297, 0.5242, 0.4276], ["Si", 0.7319, 0.7403, 0.4306], ["Si", 0.1231, 0.38, 0.3845], ["Si", 0.38, 0.1328, 0.3922], ["Si", 0.1398, 0.8822, 0.382], ["Si", 0.3776, 0.6269, 0.388], ["Si", 0.6361, 0.367, 0.3922], ["Si", 0.8808, 0.1267, 0.387], ["Si", 0.6241, 0.8819, 0.3884], ["Si", 0.8826, 0.6332, 0.3906], ["Si", 0.0012, 0.251, 0.3426], ["Si", 0.2617, 0.0126, 0.3429], ["Si", 0.0036, 0.7529, 0.3446], ["Si", 0.2528, 0.5036, 0.3441], ["Si", 0.5043, 0.2527, 0.3469], ["Si", 0.7515, 0.0017, 0.345], ["Si", 0.5021, 0.7541, 0.3443], ["Si", 0.755, 0.5016, 0.3468], ["Si", 0.125, 0.125, 0.3009], ["Si", 0.375, 0.375, 0.3009], ["Si", 0.125, 0.625, 0.3009], ["Si", 0.375, 0.875, 0.3009], ["Si", 0.625, 0.125, 0.3009], ["Si", 0.875, 0.375, 0.3009], ["Si", 0.625, 0.625, 0.3009], ["Si", 0.875, 0.875, 0.3009], ["Si", 0.0, 0.0, 0.2579], ["Si", 0.25, 0.25, 0.2579], ["Si", 0.0, 0.5, 0.2579], ["Si", 0.25, 0.75, 0.2579], ["Si", 0.5, 0.0, 0.2579], ["Si", 0.75, 0.25, 0.2579], ["Si", 0.5, 0.5, 0.2579], ["Si", 0.75, 0.75, 0.2579], ["Si", 0.125, 0.375, 0.2149], ["Si", 0.375, 0.125, 0.2149], ["Si", 0.125, 0.875, 0.2149], ["Si", 0.375, 0.625, 0.2149], ["Si", 0.625, 0.375, 0.2149], ["Si", 0.875, 0.125, 0.2149], ["Si", 0.625, 0.875, 0.2149], ["Si", 0.875, 0.625, 0.2149], ["Si", 0.0, 0.25, 0.172], ["Si", 0.25, 0.0, 0.172], ["Si", 0.0, 0.75, 0.172], ["Si", 0.25, 0.5, 0.172], ["Si", 0.5, 0.25, 0.172], ["Si", 0.75, 0.0, 0.172], ["Si", 0.5, 0.75, 0.172], ["Si", 0.75, 0.5, 0.172], ["Si", 0.125, 0.125, 0.129], ["Si", 0.375, 0.375, 0.129], ["Si", 0.125, 0.625, 0.129], ["Si", 0.375, 0.875, 0.129], ["Si", 0.625, 0.125, 0.129], ["Si", 0.875, 0.375, 0.129], ["Si", 0.625, 0.625, 0.129], ["Si", 0.875, 0.875, 0.129], ["Si", 0.9957, 0.003, 0.0846], ["Si", 0.2455, 0.2557, 0.0842], ["Si", 0.0019, 0.4952, 0.0876], ["Si", 0.2565, 0.7453, 0.0872], ["Si", 0.5018, 0.0006, 0.0879], ["Si", 0.7473, 0.2498, 0.0858], ["Si", 0.4942, 0.5044, 0.0829], ["Si", 0.7469, 0.7529, 0.0849], ["Si", 0.1174, 0.3796, 0.0387], ["Si", 0.3799, 0.128, 0.047], ["Si", 0.1299, 0.871, 0.0482], ["Si", 0.3676, 0.6298, 0.0361], ["Si", 0.62, 0.3727, 0.0431], ["Si", 0.8669, 0.1268, 0.0398], ["Si", 0.6196, 0.8805, 0.0418], ["Si", 0.8739, 0.6175, 0.0473], ["Si", 0.966, 0.2734, 0.9956], ["Si", 0.2674, 0.9877, 0.0076], ["Si", 0.0257, 0.7212, 0.0095], ["Si", 0.1863, 0.555, 0.9975], ["Si", 0.5048, 0.2377, 0.9985], ["Si", 0.7136, 0.0275, 0.9959], ["Si", 0.4751, 0.7868, 0.9954], ["Si", 0.7622, 0.4833, 0.002], ["O", 0.7436, 0.7429, 0.9123], ["Be", 0.7178, 0.1676, 0.7585], ["O", 0.9724, 0.6618, 0.7751], ["O", 0.3288, 0.5463, 0.6715], ["O", 0.097, 0.8331, 0.8488], ["O", 0.1276, 0.1404, 0.4442], ["Be", 0.2484, 0.8835, 0.6795], ["O", 0.7654, 0.7857, 0.4769], ["O", 0.7441, 0.9675, 0.9495], ["O", 0.1753, 0.0186, 0.7735], ["Be", 0.6465, 0.9323, 0.6828], ["O", 0.3216, 0.5499, 0.7702], ["Be", 0.5779, 0.4495, 0.8634], ["Al", 0.8023, 0.327, 0.6053], ["Al", 0.0195, 0.7278, 0.7224], ["Be", 0.1403, 0.8873, 0.4881], ["O", 0.8497, 0.5946, 0.849], ["O", 0.9604, 0.4364, 0.7252], ["Be", 0.8155, 0.0154, 0.9066], ["Be", 0.7289, 0.6566, 0.8686], ["Be", 0.2957, 0.245, 0.6995], ["O", 0.0989, 0.4561, 0.655], ["Al", 0.8006, 0.646, 0.7956], ["Al", 0.3002, 0.9702, 0.5538], ["O", 0.4889, 0.3303, 0.8769], ["Be", 0.2038, 0.1098, 0.625], ["Be", 0.0989, 0.1059, 0.9445], ["O", 0.1317, 0.3684, 0.555], ["Be", 0.3091, 0.5444, 0.5585], ["Be", 0.4651, 0.5718, 0.6774], ["Be", 0.0346, 0.971, 0.8717], ["Be", 0.2732, 0.6375, 0.6389], ["O", 0.7527, 0.2828, 0.7341], ["Be", 0.3133, 0.0432, 0.759], ["Al", 0.2474, 0.4027, 0.7723], ["Be", 0.6435, 0.432, 0.7984], ["O", 0.3117, 0.9198, 0.721], ["O", 0.0294, 0.7747, 0.6134], ["O", 0.5345, 0.3769, 0.7567], ["O", 0.5296, 0.9929, 0.7], ["O", 0.1354, 0.6063, 0.7243], ["Be", 0.4526, 0.9108, 0.7319], ["Al", 0.4782, 0.5309, 0.7639], ["Al", 0.6463, 0.7088, 0.6323], ["Be", 0.0228, 0.3971, 0.8282], ["O", 0.9186, 0.3096, 0.8103], ["O", 0.278, 0.3672, 0.8855], ["O", 0.774, 0.0978, 0.8691], ["Be", 0.5831, 0.2493, 0.8528], ["Be", 0.2536, 0.037, 0.8927], ["Be", 0.6553, 0.9487, 0.5995], ["O", 0.1229, 0.0324, 0.9048], ["O", 0.0623, 0.5103, 0.4768], ["Be", 0.1931, 0.8942, 0.7491], ["Be", 0.6454, 0.8536, 0.924], ["Be", 0.9837, 0.402, 0.6774], ["O", 0.9112, 0.3114, 0.6468], ["O", 0.0227, 0.9591, 0.471], ["Be", 0.638, 0.6386, 0.9322], ["O", 0.9456, 0.5091, 0.5817], ["Be", 0.5506, 0.0076, 0.5243], ["O", 0.367, 0.8903, 0.9852], ["O", 0.2003, 0.7722, 0.7828], ["O", 0.0115, 0.0739, 0.8354], ["O", 0.4714, 0.4962, 0.4761], ["Al", 0.1928, 0.4995, 0.8944], ["O", 0.3679, 0.168, 0.7348], ["O", 0.1903, 0.756, 0.4711], ["O", 0.8847, 0.3842, 0.4424], ["O", 0.8049, 0.6175, 0.536], ["Al", 0.2834, 0.7888, 0.8398], ["Al", 0.5398, 0.4577, 0.599], ["O", 0.2565, 0.7702, 0.6508], ["O", 0.9478, 0.7981, 0.9753], ["Be", 0.0919, 0.7637, 0.5695], ["O", 0.4411, 0.7551, 0.8294], ["O", 0.0807, 0.175, 0.6064], ["O", 0.4487, 0.5149, 0.5571], ["Be", 0.5283, 0.8031, 0.5534], ["O", 0.7947, 0.6676, 0.618], ["Be", 0.7152, 0.151, 0.576], ["O", 0.0454, 0.4579, 0.872], ["O", 0.5928, 0.8197, 0.5965], ["Be", 0.05, 0.0086, 0.7947], ["O", 0.5518, 0.7607, 0.9519], ["Al", 0.8764, 0.1564, 0.8288], ["O", 0.6347, 0.6244, 0.4384], ["Al", 0.4551, 0.019, 0.8777], ["O", 0.5898, 0.938, 0.8894], ["O", 0.6533, 0.7781, 0.6826], ["Be", 0.1395, 0.6337, 0.4966], ["Be", 0.8849, 0.1998, 0.5182], ["O", 0.7229, 0.9754, 0.6409], ["Be", 0.1639, 0.8457, 0.6215], ["O", 0.2569, 0.3374, 0.4736], ["O", 0.4276, 0.9796, 0.7842], ["O", 0.542, 0.59, 0.7179], ["O", 0.7035, 0.4512, 0.5924], ["Be", 0.1059, 0.7233, 0.8792], ["Al", 0.0964, 0.4724, 0.599], ["O", 0.5356, 0.5256, 0.8158], ["O", 0.238, 0.3638, 0.7187], ["Be", 0.0997, 0.0824, 0.4951], ["O", 0.2548, 0.5364, 0.5122], ["Be", 0.5096, 0.5767, 0.5179], ["Be", 0.0414, 0.5271, 0.7549], ["O", 0.3838, 0.8749, 0.4434], ["O", 0.5509, 0.2443, 0.6874], ["O", 0.6462, 0.0374, 0.5605], ["Al", 0.8547, 0.376, 0.7617], ["O", 0.7567, 0.755, 0.7534], ["O", 0.001, 0.204, 0.9529], ["Be", 0.0585, 0.9751, 0.6781], ["O", 0.2107, 0.997, 0.508], ["Be", 0.7192, 0.7022, 0.5126], ["Be", 0.5484, 0.6593, 0.8387], ["Be", 0.21, 0.4796, 0.6883], ["Be", 0.6054, 0.7213, 0.7273], ["O", 0.0006, 0.6725, 0.9052], ["O", 0.7798, 0.9475, 0.7139], ["O", 0.2845, 0.2054, 0.6536], ["Be", 0.825, 0.0122, 0.6721], ["O", 0.4738, 0.3125, 0.6114], ["O", 0.1727, 0.9784, 0.6486], ["O", 0.6924, 0.5549, 0.9663], ["O", 0.9158, 0.9241, 0.8966], ["O", 0.5759, 0.1551, 0.7621], ["Be", 0.2324, 0.6517, 0.7581], ["O", 0.9561, 0.8944, 0.7841], ["Be", 0.364, 0.215, 0.6137], ["O", 0.2253, 0.6516, 0.8706], ["O", 0.0923, 0.8692, 0.7115], ["Be", 0.1527, 0.4194, 0.5082], ["O", 0.9034, 0.7344, 0.6853], ["O", 0.349, 0.3104, 0.8025], ["Al", 0.7915, 0.9259, 0.7717], ["Be", 0.6616, 0.0115, 0.8517], ["Be", 0.955, 0.5647, 0.8769], ["O", 0.6891, 0.2153, 0.6188], ["O", 0.6111, 0.1346, 0.9856], ["O", 0.6046, 0.5775, 0.887], ["O", 0.8134, 0.0943, 0.7818], ["Be", 0.7869, 0.7924, 0.7062], ["O", 0.3209, 0.9298, 0.8685], ["O", 0.0544, 0.6829, 0.5324], ["Be", 0.5477, 0.051, 0.795], ["Be", 0.8004, 0.5633, 0.5831], ["Be", 0.3662, 0.3394, 0.8499], ["Be", 0.5721, 0.2474, 0.6408], ["O", 0.5753, 0.6972, 0.5241], ["Be", 0.9808, 0.182, 0.6399], ["Be", 0.044, 0.7887, 0.8022], ["O", 0.188, 0.0783, 0.98], ["O", 0.6501, 0.944, 0.8049], ["O", 0.6689, 0.3469, 0.8359], ["Be", 0.3386, 0.4513, 0.4844], ["O", 0.5407, 0.5834, 0.6354], ["O", 0.3113, 0.1031, 0.5864], ["O", 0.2026, 0.5237, 0.9487], ["O", 0.4324, 0.2972, 0.9604], ["Be", 0.9147, 0.7256, 0.6359], ["O", 0.7941, 0.1984, 0.4809], ["O", 0.448, 0.9143, 0.5405], ["O", 0.8652, 0.3828, 0.9853], ["O", 0.8293, 0.2285, 0.5616], ["O", 0.9537, 0.067, 0.6688], ["Be", 0.9421, 0.6011, 0.5417], ["Al", 0.8977, 0.7862, 0.9237], ["Be", 0.3862, 0.2762, 0.914], ["O", 0.678, 0.7124, 0.8269], ["O", 0.1046, 0.4472, 0.7917], ["Be", 0.617, 0.3129, 0.7226], ["Be", 0.5053, 0.1269, 0.7137], ["O", 0.0264, 0.1754, 0.5209], ["O", 0.545, 0.1145, 0.8424], ["O", 0.2267, 0.5758, 0.5956], ["O", 0.7565, 0.4976, 0.7762], ["Be", 0.5084, 0.8461, 0.7965], ["O", 0.5115, 0.7945, 0.7512], ["Be", 0.0813, 0.2329, 0.562], ["O", 0.3611, 0.13, 0.9026], ["O", 0.5423, 0.0409, 0.4776], ["O", 0.2046, 0.8516, 0.5733], ["Be", 0.4497, 0.2554, 0.7681]]}, "structure_after_r2scan": {"lattice_angstrom": [[10.88, 0.0, 0.0], [0.0, 10.88, 0.0], [0.0, 0.0, 31.634]], "sites_fractional": [["Si", 0.0326, 0.0176, 0.423], ["Si", 0.2247, 0.2452, 0.4289], ["Si", 0.9878, 0.4785, 0.43], ["Si", 0.2724, 0.7767, 0.4273], ["Si", 0.4825, 0.981, 0.4351], ["Si", 0.791, 0.2602, 0.4347], ["Si", 0.5262, 0.5204, 0.4267], ["Si", 0.7286, 0.7362, 0.4307], ["Si", 0.1212, 0.3765, 0.3834], ["Si", 0.379, 0.1302, 0.3921], ["Si", 0.1381, 0.8786, 0.3813], ["Si", 0.3745, 0.6235, 0.3873], ["Si", 0.6339, 0.3642, 0.3916], ["Si", 0.8779, 0.1221, 0.3863], ["Si", 0.6226, 0.8796, 0.3885], ["Si", 0.8813, 0.6313, 0.3905], ["Si", 0.9985, 0.2477, 0.3424], ["Si", 0.2604, 0.0109, 0.3431], ["Si", 0.0016, 0.7508, 0.3442], ["Si", 0.2507, 0.5013, 0.3435], ["Si", 0.5028, 0.2508, 0.3464], ["Si", 0.7489, 0.999, 0.3444], ["Si", 0.5006, 0.7525, 0.3444], ["Si", 0.7537, 0.5001, 0.3468], ["Si", 0.125, 0.125, 0.3009], ["Si", 0.375, 0.375, 0.3009], ["Si", 0.125, 0.625, 0.3009], ["Si", 0.375, 0.875, 0.3009], ["Si", 0.625, 0.125, 0.3009], ["Si", 0.875, 0.375, 0.3009], ["Si", 0.625, 0.625, 0.3009], ["Si", 0.875, 0.875, 0.3009], ["Si", 0.0, 0.0, 0.2579], ["Si", 0.25, 0.25, 0.2579], ["Si", 0.0, 0.5, 0.2579], ["Si", 0.25, 0.75, 0.2579], ["Si", 0.5, 0.0, 0.2579], ["Si", 0.75, 0.25, 0.2579], ["Si", 0.5, 0.5, 0.2579], ["Si", 0.75, 0.75, 0.2579], ["Si", 0.125, 0.375, 0.2149], ["Si", 0.375, 0.125, 0.2149], ["Si", 0.125, 0.875, 0.2149], ["Si", 0.375, 0.625, 0.2149], ["Si", 0.625, 0.375, 0.2149], ["Si", 0.875, 0.125, 0.2149], ["Si", 0.625, 0.875, 0.2149], ["Si", 0.875, 0.625, 0.2149], ["Si", 0.0, 0.25, 0.172], ["Si", 0.25, 0.0, 0.172], ["Si", 0.0, 0.75, 0.172], ["Si", 0.25, 0.5, 0.172], ["Si", 0.5, 0.25, 0.172], ["Si", 0.75, 0.0, 0.172], ["Si", 0.5, 0.75, 0.172], ["Si", 0.75, 0.5, 0.172], ["Si", 0.125, 0.125, 0.129], ["Si", 0.375, 0.375, 0.129], ["Si", 0.125, 0.625, 0.129], ["Si", 0.375, 0.875, 0.129], ["Si", 0.625, 0.125, 0.129], ["Si", 0.875, 0.375, 0.129], ["Si", 0.625, 0.625, 0.129], ["Si", 0.875, 0.875, 0.129], ["Si", 0.997, 0.0021, 0.0846], ["Si", 0.2452, 0.2557, 0.0843], ["Si", 0.0008, 0.4942, 0.0873], ["Si", 0.2563, 0.7457, 0.0868], ["Si", 0.5025, 0.0004, 0.0875], ["Si", 0.7475, 0.2483, 0.0853], ["Si", 0.4935, 0.5043, 0.0828], ["Si", 0.7472, 0.7515, 0.0851], ["Si", 0.117, 0.3778, 0.0385], ["Si", 0.3784, 0.1269, 0.0472], ["Si", 0.1278, 0.8691, 0.0475], ["Si", 0.3648, 0.6263, 0.0355], ["Si", 0.6176, 0.3708, 0.0433], ["Si", 0.8664, 0.1227, 0.0397], ["Si", 0.6194, 0.8772, 0.0418], ["Si", 0.872, 0.6163, 0.047], ["Si", 0.9656, 0.2703, 0.996], ["Si", 0.2683, 0.9842, 0.007], ["Si", 0.0243, 0.7181, 0.0087], ["Si", 0.1827, 0.5524, 0.9972], ["Si", 0.5046, 0.2336, 0.9981], ["Si", 0.7122, 0.0238, 0.9959], ["Si", 0.4744, 0.783, 0.9959], ["Si", 0.7622, 0.4798, 0.0018], ["O", 0.7392, 0.7362, 0.9106], ["Be", 0.712, 0.1554, 0.7583], ["O", 0.9672, 0.6408, 0.7736], ["O", 0.3162, 0.5328, 0.6681], ["O", 0.0973, 0.8305, 0.8499], ["O", 0.1226, 0.1361, 0.4423], ["Be", 0.2627, 0.8652, 0.6748], ["O", 0.7586, 0.7815, 0.4773], ["O", 0.7425, 0.9623, 0.9495], ["O", 0.1695, 0.0122, 0.7686], ["Be", 0.6385, 0.922, 0.685], ["O", 0.3136, 0.539, 0.7703], ["Be", 0.5755, 0.4342, 0.8632], ["Al", 0.7941, 0.3112, 0.6045], ["Al", 0.0083, 0.715, 0.723], ["Be", 0.1355, 0.8804, 0.4877], ["O", 0.8408, 0.5893, 0.848], ["O", 0.953, 0.4234, 0.7237], ["Be", 0.812, 0.0093, 0.9063], ["Be", 0.7225, 0.6509, 0.8676], ["Be", 0.2877, 0.238, 0.6986], ["O", 0.0883, 0.4471, 0.6535], ["Al", 0.8004, 0.6345, 0.7941], ["Al", 0.2918, 0.9627, 0.5526], ["O", 0.4858, 0.318, 0.8764], ["Be", 0.1984, 0.0973, 0.6246], ["Be", 0.0984, 0.1044, 0.944], ["O", 0.1254, 0.3577, 0.5537], ["Be", 0.3036, 0.5321, 0.5569], ["Be", 0.4509, 0.5545, 0.6748], ["Be", 0.0326, 0.9664, 0.871], ["Be", 0.2659, 0.6237, 0.6352], ["O", 0.7453, 0.271, 0.7335], ["Be", 0.3045, 0.0533, 0.7634], ["Al", 0.2411, 0.3907, 0.7716], ["Be", 0.6377, 0.4192, 0.7976], ["O", 0.3111, 0.8745, 0.7188], ["O", 0.0216, 0.763, 0.6129], ["O", 0.5282, 0.3672, 0.7555], ["O", 0.5203, 0.9767, 0.7029], ["O", 0.1299, 0.5949, 0.7229], ["Be", 0.4421, 0.8966, 0.7396], ["Al", 0.4696, 0.5201, 0.7643], ["Al", 0.639, 0.6953, 0.6327], ["Be", 0.0178, 0.3871, 0.8273], ["O", 0.9113, 0.3022, 0.8095], ["O", 0.2749, 0.3607, 0.8854], ["O", 0.7705, 0.0918, 0.8686], ["Be", 0.5799, 0.2358, 0.8524], ["Be", 0.2509, 0.0292, 0.8931], ["Be", 0.6449, 0.9341, 0.6004], ["O", 0.119, 0.0309, 0.904], ["O", 0.0584, 0.5032, 0.4754], ["Be", 0.1911, 0.8814, 0.7459], ["Be", 0.6421, 0.8465, 0.9243], ["Be", 0.9756, 0.3893, 0.6762], ["O", 0.9054, 0.2964, 0.6451], ["O", 0.0186, 0.9532, 0.4698], ["Be", 0.6347, 0.6314, 0.932], ["O", 0.9399, 0.5005, 0.5795], ["Be", 0.5427, 0.9947, 0.5248], ["O", 0.3685, 0.8881, 0.9848], ["O", 0.195, 0.762, 0.7837], ["O", 0.0109, 0.0698, 0.8338], ["O", 0.4673, 0.4899, 0.4748], ["Al", 0.1873, 0.4925, 0.8939], ["O", 0.3599, 0.1627, 0.7339], ["O", 0.1867, 0.7496, 0.4702], ["O", 0.8801, 0.3805, 0.4404], ["O", 0.7965, 0.6072, 0.5345], ["Al", 0.2881, 0.7796, 0.8401], ["Al", 0.5347, 0.4443, 0.5977], ["O", 0.26, 0.759, 0.6435], ["O", 0.9478, 0.7914, 0.9731], ["Be", 0.0778, 0.758, 0.5679], ["O", 0.4443, 0.7397, 0.8335], ["O", 0.0751, 0.1606, 0.6051], ["O", 0.4434, 0.5028, 0.5557], ["Be", 0.5184, 0.7908, 0.5539], ["O", 0.7865, 0.6559, 0.6169], ["Be", 0.7081, 0.1346, 0.576], ["O", 0.04, 0.4517, 0.8704], ["O", 0.5822, 0.8055, 0.597], ["Be", 0.0479, 0.0035, 0.793], ["O", 0.55, 0.7531, 0.9521], ["Al", 0.8734, 0.1495, 0.8283], ["O", 0.6309, 0.6209, 0.4372], ["Al", 0.4518, 0.0095, 0.8781], ["O", 0.5878, 0.9305, 0.8895], ["O", 0.6439, 0.7638, 0.6837], ["Be", 0.1338, 0.627, 0.4957], ["Be", 0.8787, 0.1884, 0.5174], ["O", 0.7121, 0.9624, 0.6415], ["Be", 0.1567, 0.8354, 0.6195], ["O", 0.2531, 0.3296, 0.4723], ["O", 0.4119, 0.9805, 0.7824], ["O", 0.5194, 0.5795, 0.7162], ["O", 0.6983, 0.4373, 0.5907], ["Be", 0.1045, 0.7178, 0.8788], ["Al", 0.0883, 0.4616, 0.5978], ["O", 0.5273, 0.5088, 0.8162], ["O", 0.2294, 0.3557, 0.7176], ["Be", 0.0953, 0.0745, 0.4942], ["O", 0.25, 0.5281, 0.5108], ["Be", 0.5044, 0.567, 0.5172], ["Be", 0.0352, 0.5145, 0.754], ["O", 0.3809, 0.87, 0.4424], ["O", 0.5441, 0.2281, 0.6869], ["O", 0.6391, 0.021, 0.5606], ["Al", 0.8473, 0.3661, 0.7606], ["O", 0.7702, 0.7544, 0.7566], ["O", 0.0021, 0.2035, 0.9529], ["Be", 0.0561, 0.959, 0.6782], ["O", 0.2086, 0.9921, 0.5055], ["Be", 0.7115, 0.6952, 0.5124], ["Be", 0.5376, 0.6347, 0.8429], ["Be", 0.197, 0.4738, 0.6881], ["Be", 0.5715, 0.7096, 0.7222], ["O", 0.9955, 0.6664, 0.9028], ["O", 0.7718, 0.938, 0.7139], ["O", 0.2768, 0.1949, 0.653], ["Be", 0.8187, 0.9972, 0.6717], ["O", 0.4666, 0.3006, 0.6106], ["O", 0.1721, 0.9641, 0.6485], ["O", 0.6931, 0.5479, 0.965], ["O", 0.9117, 0.9183, 0.895], ["O", 0.57, 0.1438, 0.7624], ["Be", 0.225, 0.6424, 0.7578], ["O", 0.9587, 0.8871, 0.7852], ["Be", 0.355, 0.2064, 0.6129], ["O", 0.222, 0.644, 0.87], ["O", 0.08, 0.8556, 0.7118], ["Be", 0.147, 0.4114, 0.5074], ["O", 0.8923, 0.7204, 0.6851], ["O", 0.3437, 0.2984, 0.8021], ["Al", 0.7954, 0.9174, 0.772], ["Be", 0.6584, 0.0048, 0.8517], ["Be", 0.9491, 0.5583, 0.8753], ["O", 0.6796, 0.202, 0.6178], ["O", 0.6107, 0.1316, 0.9853], ["O", 0.6, 0.5662, 0.8865], ["O", 0.8103, 0.0849, 0.7815], ["Be", 0.7787, 0.7801, 0.7084], ["O", 0.3184, 0.9211, 0.8691], ["O", 0.0449, 0.6769, 0.5303], ["Be", 0.5382, 0.0345, 0.7944], ["Be", 0.7941, 0.5514, 0.5819], ["Be", 0.3615, 0.3289, 0.8497], ["Be", 0.563, 0.2329, 0.6403], ["O", 0.5675, 0.6889, 0.5233], ["Be", 0.9745, 0.1659, 0.6386], ["Be", 0.0521, 0.7897, 0.8038], ["O", 0.1898, 0.0727, 0.9785], ["O", 0.6491, 0.9313, 0.8059], ["O", 0.6652, 0.3331, 0.8348], ["Be", 0.3346, 0.4435, 0.4833], ["O", 0.5345, 0.5681, 0.6347], ["O", 0.3054, 0.0941, 0.5854], ["O", 0.1942, 0.5206, 0.9481], ["O", 0.4307, 0.2917, 0.9601], ["Be", 0.9067, 0.7126, 0.636], ["O", 0.7902, 0.194, 0.4794], ["O", 0.4389, 0.902, 0.5403], ["O", 0.8645, 0.3791, 0.9858], ["O", 0.8221, 0.2112, 0.561], ["O", 0.949, 0.0491, 0.6666], ["Be", 0.9342, 0.5928, 0.5404], ["Al", 0.8946, 0.7801, 0.922], ["Be", 0.3829, 0.2678, 0.914], ["O", 0.6637, 0.6997, 0.8246], ["O", 0.0985, 0.4326, 0.7903], ["Be", 0.6095, 0.2981, 0.7221], ["Be", 0.4969, 0.1118, 0.7145], ["O", 0.0207, 0.166, 0.5197], ["O", 0.5407, 0.1021, 0.8418], ["O", 0.2183, 0.5634, 0.5928], ["O", 0.7478, 0.4881, 0.7749], ["Be", 0.5644, 0.7971, 0.8042], ["O", 0.5178, 0.7817, 0.757], ["Be", 0.0765, 0.2213, 0.5611], ["O", 0.3588, 0.1219, 0.9026], ["O", 0.5363, 0.0331, 0.4783], ["O", 0.1872, 0.8493, 0.5702], ["Be", 0.4455, 0.2459, 0.768]]}, "definitions": "The barrier for holes is the channel's valence edge less the insulator's, and that for electrons is the insulator's conduction edge less the channel's. By our own rule, the glass's valence edge passes over one filled level for every 20 anions, which in oxides usually puts it 0.2 to 0.7 eV under the highest, and with nitrogen can put it further. Its conduction edge passes over up to as many empty levels that are spread over fewer than ten atoms.", "run_times": ["r²SCAN and HSE06 on the channel's crystal in our DFT code (8 atoms): 26 s on 16 vCPUs (Intel Xeon).", "melt, quench and vibrations of the glass with PET-MAD, 6 runs (147 atoms): 2,526 to 6,368 s each on 4 vCPUs (AMD EPYC).", "r²SCAN relaxation of the glass in our DFT code, 6 runs (147 atoms): 114 to 233 s each on 16 vCPUs (AMD EPYC).", "levels of the glass in our DFT code, once with HSE06 and twice with dielectric-dependent PBE0, 6 runs (147 atoms): 139 to 283 s each on 16 vCPUs (AMD EPYC, Intel Xeon).", "melt and quench of the insulator on the channel with PET-MAD, 10 runs (272 atoms): 1,223 to 3,339 s each on 16 vCPUs (AMD EPYC, Intel Xeon).", "r²SCAN relaxation of the stack in our DFT code, 10 runs (272 atoms): 116 to 390 s each on 16 vCPUs (AMD EPYC, Intel Xeon)."]}